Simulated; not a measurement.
{"formula": "Li2ZrAs2", "space_group": "P-3m1", "property": "relaxed structure and formation energy", "method": {"name": "r²SCAN", "program": "dft", "known_error": "On compounds other than oxides and halides in our tests, it missed measured formation enthalpies by 0.06 eV per atom and volumes by 1.6% on average. Its competing phases and elements may have used any of our builds. Put on one zero, their energies agreed within 0.13 meV per atom in nine of ten, but about one magnetic run in fifty ended in another state."}, "notes": ["A learned potential took the relaxation's first steps, and DFT finished it. No distortion of lower symmetry was looked for, except any that an order of spins or orbitals brings, so the crystal may be unstable against one.", "The hull is built from a list of measured and predicted phases of these elements, in the same method. Most of those were relaxed by a learned potential and then loosely by DFT, which in a few left the potential's cell as it was.", "In our tests the cohesive energies of 22 transition metals missed by 0.4 eV per atom on average, and a compound carries its elements' errors in proportion.", "The states at the Fermi level are averaged over about 0.1 eV.", "Our list of phases has no other structure of this formula, so none was compared."], "values": {"formation_energy_eV_per_atom": -1.031, "energy_above_hull_meV_per_atom": 0, "cohesive_energy_eV_per_atom": 3.95, "band_gap_eV": 0.0, "states_at_fermi_level_per_eV_per_atom": 0.05, "unenhanced_sommerfeld_coefficient_mJ_per_K2_per_mol_of_atoms": 0.13, "density_g_per_cm3": 4.54, "volume_Å3_per_atom": 18.65, "magnetic_order": "none", "dimensions_of_bonding": 3, "is_polar": false, "nearest_neighbours_Å": {"Li–As": 2.51, "Zr–As": 2.77}, "neighbours": {"Li": "4 As (3 at 2.51 and 1 at 2.70 Å) [LiAs₄ tetrahedron, angles 105 to 114°]", "Zr": "6 As at 2.77 Å [ZrAs₆ octahedron]", "As": "4 Li (3 at 2.51 and 1 at 2.70 Å) and 3 Zr at 2.77 Å"}, "shortest_distances_of_other_pairs_Å": {"Li–Li": 2.85, "Li–Zr": 3.43, "Zr–Zr": 3.98}, "lowest_mixture_of_other_formulas": [{"formula": "Li3As", "space_group": "P6_3/mmc", "share_of_atoms": 0.457, "formation_energy_eV_per_atom": -0.823, "structure_is_from": "the Materials Project"}, {"formula": "LiZr3As4", "space_group": "P2/c", "share_of_atoms": 0.457, "formation_energy_eV_per_atom": -1.173, "structure_is_from": "Alexandria"}, {"formula": "ZrAs2", "space_group": "Pnma", "share_of_atoms": 0.086, "formation_energy_eV_per_atom": -0.959, "structure_is_from": "the Materials Project"}], "energy_above_that_mixture_meV_per_atom": -37}, "structure": {"cell": {"a": 3.982, "c": 6.789}, "sites": [["Li", "2d", "1/3", "2/3", 0.3754], ["Zr", "1a", 0, 0, 0], ["As", "2d", "1/3", "2/3", 0.7726]], "relaxed_in": "r²SCAN", "before_relaxation": {"source": "a calculated one, made by putting other elements into a structure from the Materials Project or the Crystallography Open Database and relaxing it with the learned potential PET-OMat", "space_group": "P-3m1", "cell": {"a": 3.995, "c": 6.813}, "sites": [["Li", "2d", "1/3", "2/3", 0.3727], ["Zr", "1a", 0, 0, 0], ["As", "2d", "1/3", "2/3", 0.7733]]}}, "notes_on_the_results": {"notes": ["Through its 4 As, Li shares edges with 3 Li and 3 Zr, and corners with 6 Li (Li–As–Li 105°) and 6 Zr. Through its 6 As, Zr shares edges with 6 Li and 6 Zr, and corners with 12 Li.", "The formation energy is relative to bcc Li, ω-Zr (lower in r²SCAN than its usual form) and black As (not its usual form).", "The relaxed crystal is itself among the listed phases, one from OQMD.", "No moments survive from a start with parallel spins.", "It has no gap, as the valence and conduction bands overlap, by at least 0.23 eV."]}, "run_times": {"relaxation_and_ground_state": ["The learned potential PET-MAD, first guess at the structure, which DFT may not use (5 atoms): 10 s on 4 vCPUs (Intel Xeon).", "r²SCAN single point, 4 runs (5 atoms): from 5 s (450 k-points, light settings) to 9 s (1,125 k-points) on 4 vCPUs (Intel Xeon), summing to 28 s.", "r²SCAN relaxation (5 atoms, 450 k-points, 6 steps): 10 s on 4 vCPUs (Intel Xeon).", "r²SCAN single point with band energies, 2 runs (5 atoms, 576 k-points): 7 s (bands at 320 k-points) and 7 s (bands at 21 k-points) on 4 vCPUs (Intel Xeon).", "r²SCAN single point with band energies (5 atoms, 576 k-points, bands at 943 k-points): 9 s on 16 vCPUs (Intel Xeon).", "Together these used 6.5 vCPU-minutes."]}}